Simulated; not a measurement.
{"formula": "MgTi6Pd12", "space_group": "R-3", "property": "orbital make-up of the electronic states", "method": {"name": "r²SCAN, with Löwdin's projections of the states", "program": "our DFT code", "known_error": "In our tests on 61 crystals, our DFT code and VASP agreed within 0.05 eV on a centre and 1 point on a share nine times in ten, but another choice of orbitals often changes a share by 10 to 60% of itself, and typically moves a centre by 0.1 eV, or by 0.3 for an early metal's d and 0.7 for a metal's p."}, "notes": ["Our DFT code projects the states on free atoms' orbitals, made orthogonal by Löwdin's method, and our own script averages over energy, so counts and shares are approximate.", "A shell's centre is the mean energy of the middle 80% of its filled states, over all its element's atoms, and its marks are the means around their 10% and 90% points. Its count includes its share of the bonds, so a formally empty shell has one too.", "Energies are from the Fermi level, and states are counted down to −12 eV, or −17 for Ti 3d. A shell may have gaps between its marks, so its centre is a mean and needn't be a level. Weight in a distant band can pull a mark far out, and the centre too.", "Densities of states are of both spins, and are converged to about 5%, except beside narrow peaks and in dips. Those at the Fermi level are averaged over about 0.1 eV, so beside a steep edge they take in its tail.", "The rest of the states lies in shells that aren't named, such as most elements' outer s, or in no orbital, as between the atoms. Most metals' empty p shells aren't projected on, so their neighbours' counts and shares take in part of that weight."], "caution": "The crystal's structure or ground state is in some doubt; see the notes after the results.", "values": {"filled_shells": {"Ti 3d": {"electrons_per_atom": 2.7, "centre_eV": -2.18, "lower_mark_eV": -4.9, "upper_mark_eV": -0.2}, "Pd 4d": {"electrons_per_atom": 9.3, "centre_eV": -3.59, "lower_mark_eV": -5.2, "upper_mark_eV": -1.9}}, "states_at_the_fermi_level_per_eV_per_atom": 0.71, "mean_states_per_eV_per_atom_in_ranges_from_the_fermi_level": {"−1.5 to 0 eV": 0.6, "−0.3 to 0 eV": 0.68, "0 to 0.3 eV": 0.75, "0 to 1.5 eV": 1.0}, "shares_at_the_fermi_level_percent": {"Ti 3d": 61, "Pd 4d": 20, "the rest": 19}, "states_at_the_fermi_level_per_eV_per_atom_of_its_element": {"Ti 3d": 1.36, "Pd 4d": 0.23}}, "structure": {"cell": {"a": 12.175, "c": 6.783}, "sites": [["Mg", "3a", 0, 0, 0], ["Ti", "18f", 0.0213, 0.2634, 0.3453], ["Pd", "18f", 0.0077, 0.1389, 0.6647], ["Pd", "18f", 0.0647, 0.5591, 0.6719]], "relaxed_in": "r²SCAN", "starting_structure": "a calculated one from the Alexandria database"}, "ground_state": {"method": "r²SCAN", "program": "our DFT code", "energy_above_hull_meV_per_atom": 83, "magnetic_order": "antiferromagnetic", "kind_of_order_is_decided_in_this_method": false}, "notes_on_the_results": {"notes": ["Within 1.5 eV of the Fermi level the density of states, per eV and atom and averaged over about 0.1 eV, is highest (1.32) at +1.05 eV. Within 1.5 eV of the Fermi level it is lowest (0.47) at −0.55 eV.", "The remaining notes are on the crystal's structure and ground state.", "The magnetic order is undecided, since the lowest states are too close to rank with confidence. DFT often gives a metal weak moments that the real one lacks, so this one's may not be real."]}, "run_times": {"this_property": ["Our DFT code, r²SCAN single point with density of states (19 atoms, 6×6×6 k-mesh, 12×12×12 k-mesh for the density of states, spin-polarised): 9.8 min on 16 vCPUs (Intel Xeon)."]}}